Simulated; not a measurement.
{"formula": "ZnPt(NH3)4(C2O4)2·4H2O", "space_group": "Immm", "property": "refractive index and optical absorption", "method": {"name": "r²SCAN+rVV10 by independent particles, moved to HSE06's gap, without excitons, local fields, phonons or spin–orbit coupling", "program": "dft", "known_error": "In our tests on three crystals of molecules or rare-gas atoms the refractive index was 6 to 9% too high, partly because their relaxed cells are denser than the measured ones."}, "notes": ["If p, d or f levels of Pt form a band edge, spin–orbit coupling mixes them, which can brighten a weak or forbidden transition, though not one that parity forbids, and can shrink the spread between polarisations.", "If this gap lies between the filled and the empty d levels of Pt, excitations within that shell can absorb light far below it.", "The onsets rest on HSE06's gap, which is too narrow in such crystals, and leave out excitons, which lower a real edge and so take back much of that error, or reverse it. In our two tests, that gap lay 0.3 and 0.4 eV above the measured edge of absorption.", "Coordinates of k are in the reciprocal axes of the conventional cell.", "The remaining notes are on the crystal's structure and ground state.", "In a crystal of molecules, the gap in r²SCAN+rVV10 was typically 35 to 45% narrower than by G₀W₀ in our tests.", "With spin–orbit coupling a gap in r²SCAN+rVV10 is usually too narrow, so it needn't be nearer the real one than the gap without."], "caution": "Some of these results are doubtful; see the notes after them.", "structure": {"cell": {"a": 7.11, "b": 7.093, "c": 15.03}, "sites": [["N", "8m", 0.2068, 0, 0.4048], ["H", "8l", 0, 0.3895, 0.3129], ["H", "8m", 0.1485, 0, 0.3427], ["H", "8m", 0.3612, 0, 0.0542], ["H", "16o", 0.2074, 0.3843, 0.0917], ["Zn", "2a", 0, 0, 0], ["Pt", "2c", 0.5, 0.5, 0], ["C", "8l", 0, 0.1103, 0.1809], ["O", "4e", 0.2843, 0, 0], ["O", "4j", 0.5, 0, 0.1476], ["O", "8l", 0, 0.1878, 0.2548], ["O", "8l", 0, 0.1913, 0.1057]], "relaxed_in": "r²SCAN+rVV10", "starting_structure": "a calculated one from the Open Quantum Materials Database"}, "values": {"refractive_index_at_long_wavelengths": 1.59, "electronic_permittivity": 2.54, "refractive_index_at_589_nm": 1.61, "refractive_index_at_589_nm_by_polarisation": {"along a": 1.53, "along b": 1.59, "along c": 1.71}, "birefringence_at_long_wavelengths": 0.165, "birefringence_at_589_nm": 0.176, "abbe_number": 51, "onset_of_direct_absorption_at_1_per_μm_eV": 4.96, "onset_above_band_gap_eV": 0.25, "onset_of_direct_absorption_at_10_per_μm_eV": 6.6, "direct_absorption_at_589_nm_per_μm": 0, "efficiency_of_an_ideal_solar_cell_0.5_μm_thick_by_direct_absorption_percent": 0.0}, "ground_state": {"method": "r²SCAN+rVV10", "program": "dft", "energy_above_hull_meV_per_atom": 56, "magnetic_order": "none"}, "notes_on_the_results": {"notes": ["Every transition is moved up by 1.21 eV, which makes the least direct gap 4.75 eV, as in HSE06. The band gap in HSE06 is 4.71 eV, and without phonons nothing is absorbed between the two.", "The transition across r²SCAN+rVV10's least direct gap, at the zone-boundary point k = (0.5, 0.5, 0), is forbidden or nearly so: its Kane energy 2|p|²/m is under 0.01 eV. The first transition at that point whose mean Kane energy is 1 eV or more lies 2.01 eV higher.", "Some polarisation reaches 1 per μm at 4.93 eV, and at 5.13 eV all of them do, a spread of 0.20 eV. By axis, it is first reached at 4.93 eV along a, 4.97 eV along b and 5.04 eV along c. In between, the strongest absorption falls back to 1.3 per μm, at 5.04 eV.", "Up to 12 eV, the mean ε₂, smoothed by 0.1 eV, has 5 peaks, of which the lowest in energy and the most prominent are 0.12 at 5.1 eV, 3.1 at 6.8 eV, 3.3 at 9.5 eV and 2.5 at 10.3 eV.", "Spin–orbit coupling, which is left out, narrows the least direct gap by 0.30 eV, and may move the onsets by as much."]}, "run_times": {"this_property": ["HSE06 single point with band energies (42 atoms, 16 k-points, bands at 4 k-points): 17 s on 16 vCPUs (AMD EPYC).", "r²SCAN+rVV10 single point with independent-particle optics (42 atoms, 48 k-points, 180 bands, k·p interpolation between the k-points): 26 s on 16 vCPUs (AMD EPYC).", "r²SCAN+rVV10 single point with independent-particle optics (42 atoms, 48 k-points, 1 k-point for the optics, 67 empty bands): 19 s on 16 vCPUs (AMD EPYC).", "Together these used 17 vCPU-minutes."]}}